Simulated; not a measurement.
{"formula": "SrRh2SiP", "space_group": "I4mm", "property": "orbital make-up of the electronic states", "method": {"name": "r²SCAN, with Löwdin's projections of the states", "program": "our DFT code", "known_error": "In our tests on 61 crystals, our DFT code and VASP agreed within 0.05 eV on a centre and 1 point on a share nine times in ten, but another choice of orbitals often changes a share by 10 to 60% of itself, and typically moves a centre by 0.1 eV, or by 0.3 for an early metal's d and 0.7 for a metal's p."}, "notes": ["Our DFT code projects the states on free atoms' orbitals, made orthogonal by Löwdin's method, and our own script averages over energy, so counts and shares are approximate.", "A shell's centre is the mean energy of the middle 80% of its filled states, over all its element's atoms, and its marks are the means around their 10% and 90% points. Its count includes its share of the bonds, so a formally empty shell has one too.", "Energies are from the Fermi level, and states are counted down to −12 eV, or −17 for Si 3p and P 3p. A shell may have gaps between its marks, so its centre is a mean and needn't be a level. Weight in a distant band can pull a mark far out, and the centre too.", "Densities of states are of both spins, and are converged to about 5%, except beside narrow peaks and in dips. Those at the Fermi level are averaged over about 0.1 eV, so beside a steep edge they take in its tail.", "The rest of the states lies in shells that aren't named, such as most elements' outer s, or in no orbital, as between the atoms. Most metals' empty p shells aren't projected on, so their neighbours' counts and shares take in part of that weight.", "The empty d shell of Sr is projected on for the shares, and not for the counts.", "The d shell of Sr is wide enough to take in part of the neighbours' states, so its weight at the Fermi level can be too high."], "structure": {"cell": {"a": 4.071, "c": 10.576}, "sites": [["Sr", "2a", 0, 0, 0], ["Rh", "4b", 0, 0.5, 0.2456], ["Si", "2a", 0, 0, 0.3614], ["P", "2a", 0, 0, 0.6275]], "relaxed_in": "r²SCAN", "starting_structure": "a calculated one from the Open Quantum Materials Database"}, "values": {"filled_shells": {"Rh 4d": {"electrons_per_atom": 8.4, "centre_eV": -3.61, "lower_mark_eV": -5.9, "upper_mark_eV": -1.7}, "Si 3p": {"electrons_per_atom": 2.8, "centre_eV": -4.01, "lower_mark_eV": -6.2, "upper_mark_eV": -1.2}, "P 3p": {"electrons_per_atom": 3.8, "centre_eV": -4.64, "lower_mark_eV": -6.3, "upper_mark_eV": -1.2}}, "states_at_the_fermi_level_per_eV_per_atom": 0.49, "mean_states_per_eV_per_atom_in_ranges_from_the_fermi_level": {"−1.5 to 0 eV": 0.34, "−0.3 to 0 eV": 0.39, "0 to 0.3 eV": 0.59, "0 to 1.5 eV": 0.54}, "shares_at_the_fermi_level_percent": {"Rh 4d": 51, "P 3p": 17, "Sr 4d": 15, "Si 3p": 8, "the rest": 9}, "states_at_the_fermi_level_per_eV_per_atom_of_its_element": {"Sr 4d": 0.37, "Rh 4d": 0.62, "Si 3p": 0.21, "P 3p": 0.41}}, "ground_state": {"method": "r²SCAN", "program": "our DFT code", "energy_above_hull_meV_per_atom": 30, "magnetic_order": "none"}, "notes_on_the_results": {"notes": ["Within 1.5 eV of the Fermi level the density of states, per eV and atom and averaged over about 0.1 eV, is highest (0.93) at +0.45 eV. It stays above half of that from −0.08 to +0.72 eV. Within 1.5 eV of the Fermi level it is lowest (0.25) at −0.65 eV."]}, "run_times": {"this_property": ["Our DFT code, r²SCAN single point with density of states, 2 runs (5 atoms, 9×9×9 k-mesh, 17×17×17 k-mesh for the density of states): 44 to 45 s each on 4 vCPUs (AMD EPYC).", "Of these, the runs added for the analysis of the shells (methods run: r²SCAN) used 3.0 vCPU-minutes.", "Of these, the runs added for the analysis of the Fermi level (methods run: r²SCAN) used 2.9 vCPU-minutes.", "A calculation may also rest on runs that weren't added for it."]}}